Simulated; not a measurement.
{"formula": "SnV4O12", "space_group": "C2", "property": "surface energy and band edges", "of": {"face": "(1 1 -1)", "terminations": ["O, with half a plane of O at 0.41 Å and O at 1.10 Å beneath it as cut", "O, with half a plane of O at 0.15 Å and V at 0.98 Å beneath it as cut"]}, "method": {"name": "r²SCAN on a slab", "program": "dft"}, "notes": ["The cut isn't flat, but goes round some atoms.", "The cut breaks 3.8 V–O (1.81 Å) and 1.9 Sn–O (2.07 Å) bonds per nm², for the two new faces together.", "The slab's two sides differ, so its energy and stress are their means, and any pair of numbers is in the order of the terminations.", "The slab is bare and stoichiometric. A learned potential (PET-OMat) chose its cut.", "The values leave out spin–orbit coupling.", "The remaining notes are on the crystal's structure and ground state.", "In our tests on thirteen oxides of pentavalent V, the gap in r²SCAN was from 13% narrower than the measured one to 30% wider, and more often wider."], "caution": "Some of these results are doubtful; see the notes after them.", "values": {"mean_surface_energy_J_per_m2": null, "ionisation_energy_eV": null, "electron_affinity_eV": null}, "structure": {"cell": {"a": 10.219, "b": 8.897, "c": 5.867, "beta": 110}, "sites": [["Sn", "2a", 0, -0.0071, 0], ["V", "4c", 0.1966, 0.3287, 0.9781], ["V", "4c", 0.209, 0.5084, 0.4951], ["O", "4c", 0.1163, -0.0001, 0.3557], ["O", "4c", 0.1297, 0.8295, 0.9466], ["O", "4c", 0.1349, 0.4262, 0.7041], ["O", "4c", 0.1332, 0.1519, 0.9425], ["O", "4c", 0.1496, 0.4215, 0.198], ["O", "4c", 0.1667, 0.6805, 0.4633]], "relaxed_in": "r²SCAN", "starting_structure": "a calculated one from the Materials Project", "slab": {"atoms": 85, "thickness_A": 24.0, "surface_cell": {"a": 6.77, "b": 7.73, "gamma": 94.3}}}, "ground_state": {"method": "r²SCAN", "program": "dft", "energy_above_hull_meV_per_atom": 38, "magnetic_order": "none"}, "notes_on_the_results": {"notes": ["As cut, the slab has an electric field inside, from a polar cut or from charge that passes between its sides, and it wasn't relaxed. Another termination of this face needn't have one. Such a field tilts a slab's levels, and makes its energy depend on its thickness. So its figures are unreliable, and none is given as a value."], "on_the_method": {"known_error": "None applies, since it gives no value."}}, "run_times": {"this_property": ["The learned potential PET-OMat, first guess at the structure, which DFT may not use (17 atoms): 12 s on 4 vCPUs (AMD EPYC).", "The learned potential PET-OMat, screening and relaxations of candidate slabs, 5 runs (at most 128 atoms): from 2.2 min (1 face) to 7.5 min (13 faces) on 16 vCPUs, summing to 20 min.", "r²SCAN relaxation in a fixed cell, 4 runs (cell with vacuum): from 23 s (34 atoms, 9 k-points, 7 steps) to 55 s (85 atoms, 6 k-points, 6 steps) on 16 vCPUs (AMD EPYC), summing to 2.5 min.", "r²SCAN single point, 13 runs: from 16 s (51 atoms, 6 k-points, cell with vacuum) to 5.9 min (102 atoms, 40 k-points, cell with vacuum) on 16 vCPUs (AMD EPYC), summing to 20 min.", "r²SCAN single point, 7 runs: from 13 s (17 atoms, 45 k-points) to 31 s (34 atoms, 9 k-points, cell with vacuum) on 4 vCPUs (AMD EPYC), summing to 2.4 min.", "r²SCAN single point with band energies, 2 runs (cell with vacuum): 37 s (51 atoms, 9 k-points, bands at 13 k-points) and 1.8 min (85 atoms, 12 k-points, bands at 22 k-points) on 16 vCPUs (AMD EPYC).", "r²SCAN single point with band energies, 2 runs (17 atoms, bands at 1 k-point): 11 s (30 k-points) and 13 s (36 k-points) on 4 vCPUs (AMD EPYC).", "HSE06 single point with band energies (17 atoms, 30 k-points, bands at 6 k-points): 29 s on 16 vCPUs (AMD EPYC).", "HSE06 single point, 2 runs (cell with vacuum): 19 s (34 atoms, 4 k-points) and 73 s (51 atoms, 6 k-points) on 16 vCPUs (AMD EPYC).", "Together these used 13 vCPU-hours.", "These runs were for 5 cuts of its faces together."]}}